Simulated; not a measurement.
{"formula": "C3H6ClNO", "space_group": "P2_1/c", "property": "orbital make-up of the electronic states", "method": {"name": "r²SCAN+rVV10, with Löwdin's projections of the states", "program": "our DFT code", "known_error": "In our tests on 61 crystals, our DFT code and VASP agreed within 0.05 eV on a centre and 1 point on a share nine times in ten, but another choice of orbitals often changes a share by 10 to 60% of itself, and typically moves a centre by 0.1 eV, or by 0.3 for an early metal's d and 0.7 for a metal's p."}, "notes": ["Our DFT code projects the states on free atoms' orbitals, made orthogonal by Löwdin's method, and our own script averages over energy, so counts and shares are approximate.", "A shell's centre is the mean energy of the middle 80% of its filled states, over all its element's atoms, and its marks are the means around their 10% and 90% points. Its count includes its share of the bonds, so a formally empty shell has one too.", "What a shell has below the lowest energy that is counted, as in the 2s bands of N, O and F, is left out, so its count can be short.", "Energies are from the valence-band top, and states are counted down to −12 eV. A shell may have gaps between its marks, so its centre is a mean and needn't be a level. Weight in a distant band can pull a mark far out, and the centre too.", "The shares of the highest filled and the lowest empty state are means over any states that are degenerate with them. Those within 0.3 eV can differ, since a flatter band nearby can outweigh that state.", "The rest of the states lies in shells that aren't named, such as most elements' outer s, or in no orbital, as between the atoms.", "The remaining notes are on the crystal's structure and ground state.", "In a crystal of molecules, the gap in r²SCAN+rVV10 was typically 35 to 45% narrower than by G₀W₀ in our tests."], "caution": "The crystal's structure or ground state is in some doubt; see the notes after the results.", "structure": {"cell": {"a": 6.554, "b": 8.093, "c": 9.057, "beta": 102.72}, "sites": [["C", "4e", 0.0297, 0.1316, 0.3016], ["C", "4e", 0.2402, 0.1156, 0.4091], ["C", "4e", 0.3495, 0.2196, 0.9409], ["H", "4e", 0.0491, 0.5134, 0.2232], ["H", "4e", 0.0406, 0.1916, 0.1962], ["H", "4e", 0.2266, 0.0548, 0.5141], ["H", "4e", 0.337, 0.0356, 0.3542], ["H", "4e", 0.4141, 0.2632, 0.1686], ["H", "4e", 0.4875, 0.5763, 0.3874], ["O", "4e", 0.3595, 0.1238, 0.8344], ["N", "4e", 0.4336, 0.1852, 0.0843], ["Cl", "4e", 0.1437, 0.7404, 0.6162]], "relaxed_in": "r²SCAN+rVV10", "starting_structure": "a measured one from the Crystallography Open Database"}, "values": {"filled_shells": {"C 2p": {"electrons_per_atom": 2.6, "centre_eV": -4.68, "lower_mark_eV": -7.9, "upper_mark_eV": -2.2}, "H 1s": {"electrons_per_atom": 0.6, "centre_eV": -5.42, "lower_mark_eV": -9.5, "upper_mark_eV": -2.1}, "O 2p": {"electrons_per_atom": 4.7, "centre_eV": -2.39, "lower_mark_eV": -6.3, "upper_mark_eV": -0.1}, "N 2p": {"electrons_per_atom": 4.1, "centre_eV": -4.68, "lower_mark_eV": -8.8, "upper_mark_eV": -0.3}, "Cl 3p": {"electrons_per_atom": 5.2, "centre_eV": -1.82, "lower_mark_eV": -4.9, "upper_mark_eV": -0.7}}, "shares_within_0.3_eV_of_the_valence_band_top_percent": {"O 2p": 60, "N 2p": 21, "C 2p": 9, "Cl 3p": 5, "H 1s": 2, "the rest": 2}, "shares_within_0.3_eV_of_the_conduction_band_bottom_percent": {"C 2p": 45, "N 2p": 13, "O 2p": 12, "H 1s": 6, "Cl 3p": 5, "the rest": 18}, "shares_of_the_highest_filled_state_percent": {"O 2p": 63, "N 2p": 18, "C 2p": 12, "Cl 3p": 3, "H 1s": 2, "the rest": 2}, "shares_of_the_lowest_empty_state_percent": {"C 2p": 45, "N 2p": 14, "O 2p": 11, "H 1s": 6, "Cl 3p": 6, "the rest": 19}}, "ground_state": {"method": "r²SCAN+rVV10", "program": "our DFT code", "energy_above_hull_meV_per_atom": 199, "magnetic_order": "none"}, "notes_on_the_results": {"notes": ["The remaining notes are on the crystal's structure and ground state.", "Its volume ends 7% smaller than in the measured structure from which it began. The calculation leaves out thermal and zero-point expansion.", "Learned potentials relaxed some other structures of this formula and put them higher, and DFT didn't calculate them, so one may still be lower."]}, "run_times": {"this_property": ["Our DFT code, r²SCAN+rVV10 single point with density of states (48 atoms, 36 k-points, 441-point k-mesh for the density of states): 51 s on 16 vCPUs (AMD EPYC)."]}}